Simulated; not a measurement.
{"formula": "ScW2Mn9", "space_group": "C2", "property": "relaxed structure and formation energy", "method": {"name": "r²SCAN", "program": "dft", "known_error": "On magnetic metals in our tests, it missed measured formation enthalpies by 0.08 eV per atom and volumes by 2% on average. Its competing phases and elements may have used any of our builds. Put on one zero, their energies agreed within 0.13 meV per atom in nine of ten, but about one magnetic run in fifty ended in another state."}, "notes": ["A learned potential took the relaxation's first steps, and DFT finished it. No distortion of lower symmetry was looked for, except any that an order of spins or orbitals brings, so the crystal may be unstable against one.", "The values with spin–orbit coupling rest on a further run, with no atom moved and the spins started along c. All the others leave it out.", "The hull is built from a list of measured and predicted phases of these elements, in the same method. Most of those were relaxed by a learned potential and then loosely by DFT, which in a few left the potential's cell as it was.", "In our tests the cohesive energies of 22 transition metals missed by 0.4 eV per atom on average, and a compound carries its elements' errors in proportion.", "The states at the Fermi level are averaged over about 0.1 eV.", "A label such as Mn1 counts that element's sites, in the structure's order.", "The formation energy is relative to hcp Sc (ferromagnetic in r²SCAN, unlike the real metal; the moments lower that metal by about 40 meV per Sc atom), bcc W and antiferromagnetic δ-Mn (lower in r²SCAN than its usual form).", "Our list of phases has no other structure of this formula, so none was compared.", "A non-collinear magnetic order, of which none was calculated, may be lower.", "r²SCAN can give a metal moments that are too large, or that the real one lacks, and can choose the wrong order.", "r²SCAN's large moments on Mn made several metals' volumes over 5% too large in our tests."], "values": {"formation_energy_eV_per_atom": 0.121, "energy_above_hull_meV_per_atom": 161, "cohesive_energy_eV_per_atom": 3.96, "band_gap_eV": 0.0, "states_at_fermi_level_per_eV_per_atom": 0.71, "unenhanced_sommerfeld_coefficient_mJ_per_K2_per_mol_of_atoms": 1.68, "density_g_per_cm3": 8.7, "volume_Å3_per_atom": 14.43, "magnetic_order": "antiferromagnetic", "kind_of_order_is_decided_in_this_method": true, "net_moment_μB_per_formula_unit": 0.0, "formation_energy_with_spin_orbit_eV_per_atom": 0.125, "band_gap_with_spin_orbit_eV": 0.0, "states_at_fermi_level_with_spin_orbit_per_eV_per_atom": 0.72, "dimensions_of_bonding": 3, "is_polar": true, "nearest_neighbours_Å": {"Mn–Mn": 2.38, "W–Mn": 2.77, "Sc–Mn": 2.79}, "neighbours": {"Sc": "18 Mn at 2.79 to 3.40 Å and 2 W at 3.59 Å", "W": "12 Mn at 2.77 to 2.97 Å, 3 W (2 at 3.01 and 1 at 3.03 Å) and 1 Sc at 3.59 Å", "Mn1": "6 Mn (2 at 2.38, 2 at 2.45 and 2 at 2.49 Å) and 6 W (2 at 2.84, 2 at 2.90 and 2 at 2.97 Å) [icosahedron]", "Mn2": "7 Mn at 2.38 to 2.59 Å, 3 W (1 at 2.82, 1 at 2.84 and 1 at 2.97 Å) and 1 Sc at 3.08 Å", "Mn3 and Mn5": "7 Mn at 2.38 to 2.68 Å, 3 W at 2.77 to 2.92 Å and 2 Sc at 3.20 to 3.35 Å [icosahedron]", "Mn4": "9 Mn at 2.47 to 2.87 Å and 3 Sc (1 at 2.79, 1 at 2.87 and 1 at 2.93 Å)"}, "lowest_mixture_of_other_formulas": [{"formula": "Mn", "share_of_atoms": 0.431}, {"formula": "Sc6Mn23", "space_group": "Fm-3m", "share_of_atoms": 0.403, "formation_energy_eV_per_atom": -0.098, "structure_is_by_analogy": true}, {"formula": "W", "share_of_atoms": 0.167}], "energy_above_that_mixture_meV_per_atom": 161}, "structure": {"cell": {"a": 8.603, "b": 4.955, "c": 8.607, "beta": 109.34}, "sites": [["Sc", "2a", 0, 0, 0], ["W", "4c", 0.1482, 0.977, 0.4417], ["Mn", "2b", 0, 0.4928, 0.5], ["Mn", "4c", 0.0858, 0.4588, 0.2567], ["Mn", "4c", 0.1635, 0.2161, 0.7394], ["Mn", "4c", 0.1657, 0.5165, 0.9968], ["Mn", "4c", 0.1684, 0.73, 0.7359]], "relaxed_in": "r²SCAN", "before_relaxation": {"source": "a calculated one from the Alexandria database", "space_group": "R-3m", "cell": {"a": 4.726, "c": 23.482}, "sites": [["Sc", "3a", 0, 0, 0], ["W", "6c", 0, 0, 0.141], ["Mn", "3b", 0, 0, 0.5], ["Mn", "6c", 0, 0, 0.3382], ["Mn", "18h", 0.1608, 0.8392, 0.2481]]}}, "notes_on_the_results": {"notes": ["The crystal's relaxation began in space group R-3m with 12 atoms in the primitive cell, and didn't keep that symmetry."]}, "run_times": {"relaxation_and_ground_state": ["The learned potential PET-OMat, first guess at the structure, which DFT may not use (12 atoms): 9 s on 4 vCPUs (AMD EPYC).", "r²SCAN single point, 2 runs (12 atoms, spin-polarised): 57 s (256 k-points, light settings) and 3.6 min (64 k-points) on 4 vCPUs (Intel Xeon).", "r²SCAN single point (12 atoms, 256 k-points, spin-polarised, light settings): 98 s on 16 vCPUs (AMD EPYC).", "r²SCAN relaxation, 8 runs (spin-polarised): from 30 s (12 atoms, 256 k-points, 7 steps) to 1.7 min (24 atoms, 120 k-points, 8 steps) on 16 vCPUs, summing to 8.8 min.", "r²SCAN single point, 20 runs (12 atoms, 256 k-points, spin-polarised, light settings): 16 to 71 s each on 4 vCPUs (Intel Xeon), summing to 10 min.", "r²SCAN single point, 57 runs (spin-polarised): from 11 s (12 atoms, 256 k-points, light settings) to 88 s (24 atoms, 392 k-points) on 16 vCPUs, summing to 31 min.", "r²SCAN single point, with its SCF unconverged (12 atoms, 256 k-points, spin-polarised, light settings): 3.1 min on 4 vCPUs (Intel Xeon).", "r²SCAN single point with band energies (24 atoms, 392 k-points, bands at 200 k-points, spin-polarised): 4.3 min on 16 vCPUs (AMD EPYC).", "r²SCAN single point with density of states (24 atoms, 54 k-points, 432-point k-mesh for the density of states, spin-polarised): 97 s on 16 vCPUs (Intel Xeon).", "r²SCAN+SOC single point with density of states (24 atoms, 54 k-points, 432-point k-mesh for the density of states): 13 min on 16 vCPUs (Intel Xeon).", "Together these used 17 vCPU-hours."]}}